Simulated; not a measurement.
{"formula": "Y2Pd3PtAl4", "space_group": "P-4m2", "property": "plasma frequency and Fermi velocity", "method": {"name": "r²SCAN", "program": "The DFT code and BoltzTraP2 26.3.1", "known_error": "In our tests on 28 metals, its plasma frequencies missed the measured ones by 13% in the median and were mostly too high, most of all in the magnets Fe and FeSn, at 1.7 and 2.6 times the measured."}, "notes": ["BoltzTraP2 interpolated the bands from 288 irreducible k-points. The sums over the Fermi surface are at 300 K, without spin–orbit coupling. The plasma frequency is Drude's, unscreened. All electrons are taken to have one mean free path λ, which isn't calculated. Correlations that make electrons heavier are left out."], "structure": {"cell": {"a": 4.253, "c": 10.148}, "sites": [["Y", "2g", 0, 0.5, 0.2464], ["Pd", "1a", 0, 0, 0], ["Pd", "2g", 0, 0.5, 0.6323], ["Pt", "1b", 0.5, 0.5, 0], ["Al", "1c", 0.5, 0.5, 0.5], ["Al", "1d", 0, 0, 0.5], ["Al", "2g", 0, 0.5, 0.8725]], "relaxed_in": "r²SCAN", "starting_structure": "a calculated one from the Alexandria database"}, "values": {"plasma_frequency_eV": 4.94, "rms_fermi_velocity_1e5_m_per_s": 5.19, "resistivity_times_mean_free_path_1e-16_ohm_m2": 11.2, "lowest_plasma_frequency_eV": 3.98, "highest_plasma_frequency_eV": 5.36, "resistivity_times_mean_free_path_along_best_axis_1e-16_ohm_m2": 9.34, "resistivity_times_mean_free_path_along_worst_axis_1e-16_ohm_m2": 18.6}, "ground_state": {"method": "r²SCAN", "program": "dft", "energy_above_hull_meV_per_atom": 60, "magnetic_order": "none"}, "notes_on_the_results": {"notes": ["The plasma frequency is 5.36 eV in the ab plane and 3.98 along c, with a root mean square of 4.94. On their own k-mesh, these sums have 0.64 states per eV and atom at the Fermi level.", "The resistivity times λ is 9.34 × 10⁻¹⁶ Ω m² in the ab plane and 18.6 along c, with a harmonic mean of 11.2."]}, "run_times": {"this_property": ["r²SCAN single point with band energies (10 atoms, 256 k-points, bands at 50 k-points): 20 s on 4 vCPUs (AMD EPYC).", "r²SCAN single point with band energies, 4 runs (10 atoms, 256 k-points): from 16 s (bands at 126 k-points) to 22 s (bands at 320 k-points) on 16 vCPUs (AMD EPYC), summing to 75 s.", "BoltzTraP2, band interpolation and Boltzmann transport, 3 runs (10 atoms, 10 bands): from 6 s (126 irreducible k-points) to 7 s (288 irreducible k-points) on 4 vCPUs (Intel Xeon), summing to 20 s.", "Together these used 23 vCPU-minutes."]}}